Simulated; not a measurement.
{"formula": "Ba8RhAs3Cl4", "space_group": "R-3m", "property": "band gap", "method": {"name": "HSE06, without phonons or spin–orbit coupling, but for the values that name the coupling", "program": "dft", "known_error": "In our tests on 13 compounds of Ru, Rh or Os without moments, to which it gave under 2.3 eV, HSE06's gap was always wider than the measured one, by 0.35 eV on average."}, "notes": ["Whether the gap is direct is left open, since the calculated cell is nearly 4 copies of a smaller one, whose bands it folds together."], "values": {"band_gap_eV": 1.85, "gap_type": null, "least_direct_gap_eV": null, "band_gap_with_spin_orbit_eV": 1.8}, "structure": {"cell": {"a": 9.305, "c": 22.434}, "sites": [["Ba", "6c", 0, 0, 0.2556], ["Ba", "18h", 0.1621, 0.8379, 0.075], ["Rh", "3a", 0, 0, 0], ["As", "9e", 0.5, 0, 0], ["Cl", "3b", 0, 0, 0.5], ["Cl", "9d", 0.5, 0, 0.5]], "relaxed_in": "r²SCAN+rVV10", "starting_structure": "a calculated one from the Alexandria database"}, "ground_state": {"method": "r²SCAN+rVV10", "program": "dft", "energy_above_hull_meV_per_atom": 0, "band_gap_eV": 1.61, "magnetic_order": "none"}, "notes_on_the_results": {"notes": ["The gap with spin–orbit coupling is HSE06's, less the 0.05 eV that the coupling takes from the gap in r²SCAN on this structure."]}, "run_times": {"this_property": ["HSE06 single point with band energies (16 atoms, 16 k-points, bands at 2 k-points): 31 s on 16 vCPUs (Intel Xeon).", "r²SCAN single point, 2 runs (16 atoms): 10 s (16 k-points) and 24 s (4×4×4 k-mesh) on 4 vCPUs (Intel Xeon).", "r²SCAN single point with band energies, 2 runs (16 atoms, 16 k-points): 11 s (bands at 31 k-points) and 13 s (bands at 30 k-points) on 16 vCPUs (Intel Xeon).", "r²SCAN+SOC single point with band energies (16 atoms, 16 k-points, with a search for the band edges over many further k-points): 20 s on 16 vCPUs (Intel Xeon).", "Together these used 22 vCPU-minutes.", "Of these, the runs added for a study of the band edges with spin–orbit coupling (methods run: r²SCAN, r²SCAN+SOC) used 14 vCPU-minutes.", "A calculation may also rest on runs that weren't added for it."]}}